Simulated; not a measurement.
{"formula": "Fe5Pt6Al", "space_group": "Cmmm", "property": "orbital make-up of the electronic states", "method": {"name": "r²SCAN, with Löwdin's projections of the states", "program": "our DFT code", "known_error": "In our tests on 61 crystals, our DFT code and VASP agreed within 0.05 eV on a centre and 1 point on a share nine times in ten, but another choice of orbitals often changes a share by 10 to 60% of itself, and typically moves a centre by 0.1 eV, or by 0.3 for an early metal's d and 0.7 for a metal's p."}, "notes": ["Our DFT code projects the states on free atoms' orbitals, made orthogonal by Löwdin's method, and our own script averages over energy, so counts and shares are approximate.", "A shell's centre is the mean energy of the middle 80% of its filled states, over all its element's atoms, and its marks are the means around their 10% and 90% points. Its count includes its share of the bonds, so a formally empty shell has one too.", "Energies are from the Fermi level, and states are counted down to −12 eV, or −17 for Al 3p. A shell may have gaps between its marks, so its centre is a mean and needn't be a level. Weight in a distant band can pull a mark far out, and the centre too.", "Densities of states are of both spins, and are converged to about 5%, except beside narrow peaks and in dips. Those at the Fermi level are averaged over about 0.1 eV, so beside a steep edge they take in its tail.", "The rest of the states lies in shells that aren't named, such as most elements' outer s, or in no orbital, as between the atoms. Most metals' empty p shells aren't projected on, so their neighbours' counts and shares take in part of that weight.", "These states are calculated without spin–orbit coupling, which would split Pt 5d.", "The remaining notes are on the crystal's structure and ground state.", "r²SCAN puts the magnetic metals Cr, Fe and Co too low in energy beside many of their compounds, so one that has been made can seem unstable, most of all where that element is among its competing phases.", "r²SCAN can give a metal moments that are too large, or that the real one lacks, and can choose the wrong order."], "structure": {"cell": {"a": 3.899, "b": 11.724, "c": 7.337}, "sites": [["Fe", "2a", 0, 0, 0], ["Fe", "4i", 0, 0.3369, 0], ["Fe", "4j", 0, 0.3238, 0.5], ["Pt", "4l", 0, 0.5, 0.264], ["Pt", "8n", 0, 0.1667, 0.246], ["Al", "2d", 0, 0, 0.5]], "relaxed_in": "r²SCAN", "starting_structure": "a calculated one from the Alexandria database"}, "values": {"filled_shells": {"Fe 3d": {"electrons_per_atom": 6.5, "centre_eV": -3.36, "lower_mark_eV": -5.7, "upper_mark_eV": -0.8}, "Pt 5d": {"electrons_per_atom": 9.0, "centre_eV": -3.94, "lower_mark_eV": -6.2, "upper_mark_eV": -1.6}, "Al 3p": {"electrons_per_atom": 2.4, "centre_eV": -4.69, "lower_mark_eV": -7.8, "upper_mark_eV": -1.0}}, "states_at_the_fermi_level_per_eV_per_atom": 0.53, "mean_states_per_eV_per_atom_in_ranges_from_the_fermi_level": {"−1.5 to 0 eV": 0.7, "−0.3 to 0 eV": 0.51, "0 to 0.3 eV": 0.49, "0 to 1.5 eV": 0.79}, "shares_at_the_fermi_level_percent": {"Fe 3d": 61, "Pt 5d": 19, "Al 3p": 3, "the rest": 16}, "states_at_the_fermi_level_per_eV_per_atom_of_its_element": {"Fe 3d": 0.78, "Pt 5d": 0.21, "Al 3p": 0.2}}, "ground_state": {"method": "r²SCAN", "program": "our DFT code", "energy_above_hull_meV_per_atom": 6, "magnetic_order": "ferromagnetic"}, "notes_on_the_results": {"notes": ["Within 1.5 eV of the Fermi level the density of states, per eV and atom and averaged over about 0.1 eV, is highest (1.18) at +1.30 eV. Within 1.5 eV of the Fermi level it is lowest (0.42) at +0.35 eV."]}, "run_times": {"this_property": ["Our DFT code, r²SCAN single point with density of states (12 atoms, 500 k-points, 2,916-point k-mesh for the density of states, spin-polarised): 2.0 min on 16 vCPUs (AMD EPYC)."]}}